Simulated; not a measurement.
{"formula": "Cs5IO6", "space_group": "C2/m", "property": "band gap", "method": {"name": "HSE06, without phonons or spin–orbit coupling, but for the values that name the coupling", "program": "dft", "known_error": "In our tests on 150 semiconductors to which it gave 1 to 4 eV, HSE06 missed the measured gap by 0.3 eV on average, and was up to about 1 eV too narrow in ionic ones."}, "notes": ["The change that spin–orbit coupling makes to the gap is from HSE06 made self-consistent with it.", "Coordinates of k are in the reciprocal axes of the conventional cell."], "structure": {"cell": {"a": 7.077, "b": 12.231, "c": 6.756, "beta": 109.88}, "sites": [["Cs", "2a", 0, 0, 0], ["Cs", "4g", 0, 0.3348, 0], ["Cs", "4h", 0, 0.1671, 0.5], ["I", "2d", 0, 0.5, 0.5], ["O", "4i", 0.3399, 0, 0.6794], ["O", "8j", 0.1684, 0.3897, 0.6724]], "relaxed_in": "r²SCAN", "starting_structure": "a calculated one, made by putting other elements into a structure from the Materials Project or the Crystallography Open Database and relaxing it with the learned potential PET-OMat"}, "values": {"band_gap_eV": 3.1, "gap_type": "indirect, but nearly direct", "valence_top_at": "zone-boundary point k = (0, 0, 0.5)", "conduction_bottom_at": "Γ", "least_direct_gap_eV": 3.12, "least_direct_gap_at": "Γ", "band_gap_with_spin_orbit_eV": 3.1, "least_direct_gap_with_spin_orbit_eV": 3.12}, "ground_state": {"method": "r²SCAN", "program": "dft", "energy_above_hull_meV_per_atom": 0, "band_gap_eV": 2.15, "band_gap_with_spin_orbit_eV": 2.16, "magnetic_order": "none"}, "run_times": {"this_property": ["HSE06 single point with band energies, 2 runs (12 atoms): 12 s (20 k-points, bands at 1 k-point) and 18 s (36 k-points, bands at 3 k-points) on 16 vCPUs (Intel Xeon).", "HSE06+SOC single point with band energies (12 atoms, 20 k-points, bands at 1 k-point): 71 s on 16 vCPUs (Intel Xeon).", "Together these used 27 vCPU-minutes."]}}